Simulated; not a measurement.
{"formula": "Cs6Br2Cl3F", "space_group": "C2/m", "property": "effective masses", "method": {"name": "r²SCAN+rVV10 without spin–orbit coupling or phonons, as the bare bands' conductivity masses, averaged over each edge's carriers at 300 K", "program": "The DFT code and BoltzTraP2 26.3.1", "known_error": "We have no test on bands as narrow as its holes', whose masses depend strongly on the functional, and whose real carriers often hop as small polarons, while in our tests the electrons' masses of 12 semiconductors were 8% off HSE06's."}, "notes": ["A carrier's mass is the harmonic mean over directions.", "The distance to the next band is the least at one k-point, among the states within 0.1 eV of the edge.", "The remaining notes are on the crystal's structure and ground state.", "The gap of a halide in r²SCAN+rVV10 is typically 25 to 35% too narrow, by our tests."], "values": {"electron_mass_mₑ": 0.42, "electron_masses_by_direction_mₑ": {"along b": 0.41, "at 6° from the normal to the ab plane": 0.42, "at 6° from a": 0.44}, "electron_density_of_states_mass_mₑ": 0.42, "effective_density_of_conduction_states_at_300_K_per_cm3": 6.7e+18, "conduction_bottom_at": "Γ", "distance_to_the_next_conduction_band_eV": 0.43, "hole_mass_mₑ": 6.1, "hole_masses_by_direction_mₑ": {"along b": 4.6, "at 9° from c": 5.3, "at 9° from the normal to the bc plane": 12}, "hole_density_of_states_mass_mₑ": 14, "effective_density_of_valence_states_at_300_K_per_cm3": 1.3e+21, "valence_top_at": "Γ", "distance_to_the_next_valence_band_eV": 0.0}, "structure": {"cell": {"a": 21.094, "b": 4.855, "c": 9.777, "beta": 103.21}, "sites": [["Cs", "4i", 0.1517, 0, 0.5686], ["Cs", "4i", 0.1649, 0, 0.0964], ["Cs", "4i", 0.494, 0, 0.7198], ["Br", "4i", 0.3369, 0, 0.1671], ["Cl", "2a", 0, 0, 0], ["Cl", "4i", 0.3265, 0, 0.6567], ["F", "2c", 0, 0, 0.5]], "relaxed_in": "r²SCAN+rVV10", "starting_structure": "a calculated one from the Alexandria database"}, "ground_state": {"method": "r²SCAN+rVV10", "program": "dft", "energy_above_hull_meV_per_atom": 73, "magnetic_order": "none"}, "run_times": {"this_property": ["r²SCAN+rVV10 single point with band energies, 5 runs (12 atoms, 25 k-points): from 13 s (bands at 39 k-points) to 31 s (bands at 253 k-points) on 16 vCPUs (Intel Xeon), summing to 2.2 min.", "r²SCAN+rVV10 single point with band energies (12 atoms, 25 k-points, bands at 1 k-point): 14 s on 4 vCPUs (Intel Xeon).", "BoltzTraP2, band interpolation and Boltzmann transport (12 atoms, 13 bands, 533 irreducible k-points): 5 s on 4 vCPUs (AMD EPYC).", "Together these used 36 vCPU-minutes."]}}